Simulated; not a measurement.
{"formula": "Co2TiSn", "space_group": "Fm-3m", "property": "plasma frequency and Fermi velocity", "method": {"name": "r²SCAN", "program": "The DFT code and BoltzTraP2 26.3.1", "known_error": "In our tests on 28 metals, its plasma frequencies missed the measured ones by 13% in the median and were mostly too high, most of all in the magnets Fe and FeSn, at 1.7 and 2.6 times the measured."}, "notes": ["BoltzTraP2 interpolated the bands from 120 irreducible k-points. The sums over the Fermi surface are at 300 K, without spin–orbit coupling. The plasma frequency is Drude's, unscreened. All electrons are taken to have one mean free path λ, which isn't calculated. Correlations that make electrons heavier are left out.", "These are the figures of the magnetic order that is given, and can change much with that order.", "The remaining notes are on the crystal's structure and ground state.", "r²SCAN can give a metal moments that are too large, or that the real one lacks, and can choose the wrong order."], "structure": {"cell": {"a": 6.056}, "sites": [["Co", "8c", 0.25, 0.25, 0.25], ["Ti", "4a", 0, 0, 0], ["Sn", "4b", 0.5, 0.5, 0.5]], "relaxed_in": "r²SCAN", "starting_structure": "a measured one from the Crystallography Open Database"}, "values": {"plasma_frequency_eV": 2.99, "rms_fermi_velocity_1e5_m_per_s": 4.79, "resistivity_times_mean_free_path_1e-16_ohm_m2": 26.9, "spin_polarisation_of_current_percent": 100}, "ground_state": {"method": "r²SCAN", "program": "dft", "energy_above_hull_meV_per_atom": 0, "magnetic_order": "ferromagnetic"}, "notes_on_the_results": {"notes": ["The mean plasma frequency is 2.99 eV for the majority spin and 0.00 eV for the minority spin, which add in squares. In these sums the two spins have 0.21 and 0.00 states per eV and atom. With one relaxation time, the current's spin polarisation is 100%, in favour of the majority spin."]}, "run_times": {"this_property": ["r²SCAN single point with band energies, 3 runs (4 atoms, 16×16×16 k-mesh, spin-polarised): from 29 s (bands at 320 k-points) to 51 s (bands at 56 k-points) on 4 vCPUs (AMD EPYC), summing to 1.9 min.", "BoltzTraP2, band interpolation and Boltzmann transport, 2 runs (4 atoms, 7 bands): 4 s (56 irreducible k-points) and 5 s (120 irreducible k-points) on 4 vCPUs (AMD EPYC).", "Together these used 8.1 vCPU-minutes."]}}